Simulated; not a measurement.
{"formula": "Sr3Ge2P4", "space_group": "P2_1/c", "property": "lattice thermal conductivity", "of": {"temperature_K": 300}, "method": {"name": "the phonons' Boltzmann equation with three-phonon, four-phonon and isotope scattering, and wave-like tunnelling between branches, on forces from r²SCAN+rVV10", "program": "The DFT code, phono3py 4.13 and FourPhonon 1.3, with our own scripts for the force constants", "known_error": "In our test of r²SCAN near 300 K on 44 crystals that are bonded in three dimensions, it lay typically 13% above single crystals' measured values and 50% above polycrystals', and one in ten was off by a factor of 2."}, "notes": ["The conductivity is a mean over directions, for the perfect lattice as it is at 0 K, whether or not that survives to this temperature.", "The force constants were fitted to the forces in 70 randomly displaced supercells, with Born charges found by perturbation theory with r²SCAN.", "The strongest bonds set the cubic forces' share, which says little of a loosely held atom.", "The carriers' medians are weighted by the heat that each mode carries, and that of the free path needn't be the product of the other two. These medians follow whichever modes still carry the heat, so more scattering can raise them.", "Branches are counted from the lowest at each wavevector.", "The phonons' mesh has 147 wavevectors, and a listed mode's share of the heat is that of all its equivalent wavevectors together. The modes nearest Γ also stand for the longer waves that the mesh misses, so their shares, and those of the lowest frequencies, depend on the mesh.", "Tunnelling between branches is in the conductivity, and is left out of the shares of the heat and of the medians.", "An element's sites are numbered in the order in which the structure lists them.", "Wavevectors q are in the reciprocal axes of the conventional cell.", "The remaining notes are on the crystal's structure and ground state.", "The gap in r²SCAN+rVV10 is typically 20 to 30% too narrow, by our tests."], "structure": {"cell": {"a": 7.447, "b": 18.101, "c": 7.25, "beta": 112.02}, "sites": [["Sr", "4e", 0.2163, 0.1845, 0.0108], ["Sr", "4e", 0.2566, 0.0645, 0.5118], ["Sr", "4e", 0.261, 0.5581, 0.5051], ["Ge", "4e", 0.212, 0.6274, 0.0263], ["Ge", "4e", 0.3138, 0.7411, 0.9088], ["P", "4e", 0.0105, 0.5604, 0.7577], ["P", "4e", 0.048, 0.6853, 0.2187], ["P", "4e", 0.4904, 0.5685, 0.2374], ["P", "4e", 0.4959, 0.7006, 0.718]], "relaxed_in": "r²SCAN+rVV10", "starting_structure": "a measured one from the Crystallography Open Database"}, "values": {"conductivity_W_per_m_K": 4.5, "conductivity_by_axis_W_per_m_K": {"a": 4.4, "b": 4.0, "c": 5.2}, "isotopically_pure_conductivity_W_per_m_K": 4.6, "conductivity_in_100_nm_grains_W_per_m_K": 2.6, "conductivity_by_axis_within_one_100_nm_grain_W_per_m_K": {"a": 2.6, "b": 2.3, "c": 3.0}, "frequency_below_which_heat_is_carried_in_100_nm_grains_cm-1": {"50%": 57, "90%": 102}, "percent_of_heat_by_the_lowest_three_branches_in_100_nm_grains": 48, "lattice_thermal_diffusivity_mm2_per_s": 3.0, "isochoric_heat_capacity_MJ_per_m3_K": 1.52, "heat_carriers": {"median_free_path_nm": 67, "median_speed_km_per_s": 2.6, "median_lifetime_ps": 21, "percent_of_heat_capacity_that_carries_half_the_heat": 0.79}, "frequency_below_which_heat_is_carried_cm-1": {"50%": 47, "90%": 85}, "percent_of_heat_by_frequency_cm-1": {"0 to 20": 4, "20 to 40": 37, "40 to 60": 30, "60 to 80": 17, "80 to 100": 6, "100 to 120": 2, "over 120": 4}, "percent_of_heat_by_branch": {"1": 27, "2": 17, "3": 19, "4": 6, "5": 9, "6": 5, "7 to 108": 17}, "modes_that_carry_the_most_heat": [{"branch": 3, "at": "q = (0, 0, 1/7)", "equivalent_wavevectors": 2, "frequency_cm-1": 34, "speed_km_per_s": 4.7, "lifetime_ps": 80, "percent_of_heat": 4.9}, {"branch": 1, "at": "q = (0, 1/3, 0)", "equivalent_wavevectors": 2, "frequency_cm-1": 17, "speed_km_per_s": 2.8, "lifetime_ps": 180, "percent_of_heat": 3.5}, {"branch": 3, "at": "q = (1/7, 0, 0)", "equivalent_wavevectors": 2, "frequency_cm-1": 33, "speed_km_per_s": 4.7, "lifetime_ps": 59, "percent_of_heat": 3.5}, {"branch": 1, "at": "q = (1/7, 1/3, 0)", "equivalent_wavevectors": 4, "frequency_cm-1": 24, "speed_km_per_s": 2.6, "lifetime_ps": 120, "percent_of_heat": 3.5}, {"branch": 1, "at": "q = (0, 1/3, 1/7)", "equivalent_wavevectors": 4, "frequency_cm-1": 24, "speed_km_per_s": 2.5, "lifetime_ps": 98, "percent_of_heat": 2.8}, {"branch": 3, "at": "q = (0, 1/3, 0)", "equivalent_wavevectors": 2, "frequency_cm-1": 31, "speed_km_per_s": 4.6, "lifetime_ps": 44, "percent_of_heat": 2.5}, {"branch": 5, "at": "q = (1/7, 1/3, −1/7)", "equivalent_wavevectors": 4, "frequency_cm-1": 50, "speed_km_per_s": 4.8, "lifetime_ps": 21, "percent_of_heat": 2.3}, {"branch": 2, "at": "q = (1/7, 0, −1/7)", "equivalent_wavevectors": 2, "frequency_cm-1": 22, "speed_km_per_s": 2.6, "lifetime_ps": 110, "percent_of_heat": 2.1}], "heat_capacity_weighted_anharmonic_linewidth_percent_of_frequency": 1.1, "cubic_forces_at_classical_thermal_displacements_percent_of_harmonic": 19, "four_phonon_percent_of_heat_carrying_phonons_scattering": 4, "tunnelling_percent_of_conductivity": 6}, "ground_state": {"method": "r²SCAN+rVV10", "program": "dft", "energy_above_hull_meV_per_atom": 0, "magnetic_order": "none"}, "notes_on_the_results": {"notes": ["The conductivity would be 4% higher without four-phonon scattering, and 1% higher in the relaxation-time approximation.", "Our own correction for the longest sound waves, which phono3py's mesh samples poorly, gives 16% of the conductivity.", "The grains' walls are taken to scatter every phonon. The conductivity in grains includes 0.27 W/(m K) of tunnelling, which was calculated again with the walls' scattering added to the modes' widths. The values by axis within one grain include tunnelling.", "Tunnelling isn't calculated again for the mean values without four-phonon scattering and with one isotope of each element, but is held at 0.26 W/(m K).", "By the fitted force constants, the lowest optical mode at Γ is 48 cm⁻¹, with 41% of its kinetic energy on Sr (32% on Sr1), 37% on Ge (24% on Ge2 and 13% on Ge1) and 21% on P (10% on P4); and the lowest mode of the waves that double the cell, at q = (0, 1/2, 0), is 25 cm⁻¹, with 51% of its kinetic energy on Sr (18% on Sr1 and 17% on Sr2), 27% on Ge (14% on Ge2 and 13% on Ge1) and 23% on P. Under 40 cm⁻¹ the fit can be off by tens of cm⁻¹, and can hide a weak instability. A mode can be low because its atoms are heavy, so these shares needn't show which atom is held most loosely.", "A separate calculation of its harmonic spectrum, by frozen waves, found no imaginary mode at its own wavevectors."]}, "run_times": {"this_property": ["Drawing of randomly displaced supercells: 4 s on 4 vCPUs (Intel Xeon).", "r²SCAN+rVV10 single point, 36 runs: from 25 s to 2.3 min (both of those: 180 atoms, 2 k-points) on 16 vCPUs, summing to 30 min.", "r²SCAN+rVV10 single point, 7 runs: from 3 s (108 atoms, 2 k-points) to 6 s (180 atoms, 2×2×2 k-mesh) on one H100 GPU, summing to 30 s.", "r²SCAN+rVV10 single point, 31 runs: from 32 s (108 atoms, 2 k-points) to 4.5 min (144 atoms, 2 k-points) on 4 vCPUs, summing to 46 min.", "r²SCAN DFPT permittivity and Born charges with their ground state (36 atoms, 24 k-points, further k-points of its own for the field's response): 6.1 min on 16 vCPUs (AMD EPYC).", "phono3py and FourPhonon, phonon Boltzmann transport with three-phonon scattering and randomly sampled four-phonon processes, after a fit of force constants to given forces (36 atoms, 147 three-phonon q-points): 14 min on 16 vCPUs (AMD EPYC).", "Together these used 17 vCPU-hours and 30 s of an H100."]}}